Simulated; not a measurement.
{"formula": "CaFeO2Cl", "space_group": "C2/m", "property": "surface energy and band edges", "of": {"face": "(2 0 -1)", "termination": "OCl, with Fe at 0.14 Å beneath it as cut"}, "method": {"name": "r²SCAN+U (U = 2.5 eV on Fe) on a slab, with HSE06 for the band edges that are marked so", "program": "dft", "known_error": "Magnets with a gap are untested, and on ten faces of other crystals ionisation energies were on average 0.8 eV too low in r²SCAN and 0.4 eV off in HSE06, and up to 1.7 and 1.1 too low. No slab in those tests had a U."}, "notes": ["The slab was started in the crystal's magnetic order, and no other was tried at the face.", "The band edges are the crystal's own, and leave out the face's states in the gap.", "The moments are sizes, for each element's outermost atoms, however deep those lie. Each is within a sphere whose radius is about 0.4 of its atom's shortest bond, so a change in that bond at the face changes the value by that alone.", "The cut breaks 5.8 Ca–Cl (2.99 Å) and 5.8 Fe–O (1.97 Å) bonds per nm², for the two new faces together.", "With a U, the d or f electrons at a face may have several states, and no other was sought.", "The slab is bare and stoichiometric. A learned potential (PET-OMat) chose its cut and starting positions, from which r²SCAN+U relaxed it, with its middle held. A reconstruction may have been missed.", "The remaining notes are on the crystal's structure and ground state.", "In our tests on oxides, the gap in r²SCAN with a U missed measured ones by 0.5 eV on average, and was about as often too wide as too narrow.", "r²SCAN+U can choose the wrong magnetic order, or give one to a crystal that really has none."], "values": {"surface_energy_J_per_m2": 0.66, "ionisation_energy_eV": 6.34, "electron_affinity_eV": 3.62, "ionisation_energy_hse06_eV": 6.99, "electron_affinity_hse06_eV": 3.27, "gap_at_face_eV": 2.56, "empty_surface_states_below_conduction_bottom_eV": 0.16, "tensile_surface_stress_averaged_over_directions_N_per_m": 2.0, "outer_atoms_move_out_from_slab_middle_A": {"Cl": -0.03, "O": 0.09}, "moment_within_spheres_of_topmost_atoms_μB": {"Fe": 3.76}, "their_moment_within_spheres_in_the_crystal_μB": {"Fe": 3.81}}, "structure": {"cell": {"a": 10.04, "b": 3.821, "c": 8.719, "beta": 103.37}, "sites": [["Ca", "4i", 0.1091, 0, 0.2932], ["Fe", "4i", 0.3632, 0, 1.0006], ["O", "4i", 0.1827, 0, 0.0536], ["O", "4i", 0.4754, 0, 0.8369], ["Cl", "4i", 0.1642, 0, 0.6256]], "relaxed_in": "r²SCAN+U (U = 2.5 eV on Fe)", "starting_structure": "a measured one from the Crystallography Open Database", "slab": {"atoms": 100, "thickness_A": 23.7, "surface_cell": {"a": 7.64, "b": 9.2, "gamma": 78.0}}}, "ground_state": {"method": "r²SCAN+U", "program": "dft", "energy_above_hull_meV_per_atom": 0, "magnetic_order": "antiferromagnetic"}, "run_times": {"this_property": ["The learned potential PET-OMat, first guess at the structure, which DFT may not use (20 atoms): 12 s on 4 vCPUs (AMD EPYC).", "The learned potential PET-OMat, screening and relaxations of candidate slabs, 4 runs: from 49 s (at most 96 atoms, 1 face) to 5.0 min (at most 96 atoms, 12 faces) on 16 vCPUs, summing to 8.2 min.", "r²SCAN+U relaxation in a fixed cell, 6 runs (spin-polarised, cell with vacuum): from 35 s (60 atoms, 9 k-points, 2 steps) to 5.1 min (100 atoms, 6 k-points, 6 steps) on 16 vCPUs (Intel Xeon), summing to 15 min.", "r²SCAN+U single point, 12 runs (spin-polarised): from 15 s (20 atoms, 42 k-points) to 2.7 min (100 atoms, 9 k-points, cell with vacuum) on 16 vCPUs (Intel Xeon), summing to 11 min.", "r²SCAN+U single point with band energies, 4 runs (spin-polarised): from 15 s (20 atoms, 24 k-points, bands at 1 k-point) to 5.7 min (100 atoms, 9 k-points, bands at 17 k-points, cell with vacuum) on 16 vCPUs (Intel Xeon), summing to 14 min.", "HSE06 single point with band energies (20 atoms, 24 k-points, bands at 1 k-point, spin-polarised): 55 s on 16 vCPUs (Intel Xeon).", "HSE06 single point, 3 runs (spin-polarised, cell with vacuum): from 2.6 min (40 atoms, 6 k-points) to 4.5 min (60 atoms, 4 k-points) on 16 vCPUs (Intel Xeon), summing to 10 min.", "Together these used 16 vCPU-hours.", "These runs were for 3 cuts of its faces together."]}}